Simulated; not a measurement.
{"material": "amorphous B₅₇Si₄₃ at 2.421 g/cm³", "family": "covalent amorphous films", "design": {"base": "Si", "second": "B", "second_percent": 57, "third": null, "third_percent": 0, "fourth": null, "fourth_percent": 0, "packing": 102}, "nominal_atomic_percent": {"B": 57.0, "Si": 43.0}, "method": "One cell of this glass, which learned potentials quenched from the melt and DFT then relaxed. One cell's values scatter about the glass's. Springs hindered gas molecules from forming while it was hot, and where there is Si they also hinder any O from bonding to C or H. The density is an input. So fast a quench leaves far more dangling bonds than a real film has, and the composition may really crystallise or unmix. VASP then calculated the cells in r²SCAN+rVV10 at one k-point, without spin. A cell counts as relaxed if no force is over 0.15 eV/Å. A learned potential proposes how the ions follow a strain or a field, and directions in which it slides are pinned. That can leave one cell's modulus a fifth too high. The moduli are Voigt's averages, an upper bound. Neighbours are counted within 0.4 Å of the sum of their covalent radii but not across four-membered rings, and their means are over the atoms other than hydrogen. The mean bond length averages each kind of bond's median, and leaves out bonds to hydrogen. The formation energy is from the elements' crystals and molecules, whose runs had their own cutoff and k-meshes, with no correction. The electrons' responses are plain r²SCAN's. The spectrum is of independent electrons on a finer mesh, with the empty bands raised by HSE06's shift. The index is at 633 nm, from ε∞ in a finite field, with that spectrum's dispersion. A defect's absorption can pull a cell's index below √ε∞.", "check_against_measurements": {"summary": "Against measurements on deposited films, at their measured densities, this method's mean error, and its root-mean-square error in a change, were: Young's modulus 15% high and 31% (9 cases, and 4 with no value); index 31% high and 76% (10 cases, and 7 with no value); dielectric constant κ 4% low and 23% (13 cases, and 1 with no value). Over amorphous materials of all sorts, they were 1% high and 2% for 50 bond lengths, and 1% high and 13% for 53 coordination numbers. The index did no better than predicting no change. No formation energy or thermal conductivity was compared.", "properties": {"Young's modulus": {"bar": "missed, with an error in a change of 31%, against a bar of 22% and 143% for predicting no change", "least_change_taken_as_resolved": "37%"}, "dielectric constant κ": {"bar": "missed, with an error in a change of 23%, against a bar of 15% and 40% for predicting no change", "least_change_taken_as_resolved": "27%"}, "mean bond length": {"bar": "missed, with an error in a change of 2.7% among films, against a bar of 2% and 22% for predicting no change", "least_change_taken_as_resolved": "4%"}, "mean coordination number": {"bar": "missed, with an error in a change of 13% (15% among films), against a bar of 10% and 69% for predicting no change", "least_change_taken_as_resolved": "17%"}}, "failed": {"refractive index": "an error in a change of 76%, against a bar of 3.5% and 18% for predicting no change"}}, "atoms_in_the_cell": {"B": 56, "Si": 42}, "density_g_per_cm3": 2.421, "youngs_modulus_gpa": 184.433, "mean_coordination": 5.0, "mean_bond_length_angstrom": 1.999, "formation_energy_ev_per_atom": 0.279, "pressure_gpa": -4.192, "bulk_modulus_gpa": 109.425, "shear_modulus_gpa": 75.644, "hse06_gap_between_levels_at_gamma_ev": 0.429, "failures": ["It gave no response to a field. Its gap in r²SCAN is under 0.25 eV, which is too narrow for a finite field."], "structure_from_the_learned_potential": {"cubic_cell_side_angstrom": 10.698, "positions_angstrom": {"B": [[5.739, 1.978, 3.264], [9.862, 1.488, 5.298], [7.524, 8.001, 6.734], [8.052, 5.509, 9.594], [10.287, 6.263, 3.893], [6.542, 2.936, 9.811], [1.781, 10.139, 1.841], [9.709, 2.935, 4.311], [6.64, 6.715, 9.122], [6.485, 6.698, 7.251], [2.475, 7.836, 3.668], [10.305, 8.208, 3.352], [3.544, 10.386, 1.856], [4.612, 4.405, 7.157], [7.223, 8.514, 9.59], [10.35, 2.273, 0.302], [4.512, 9.243, 0.869], [9.986, 8.325, 8.398], [7.133, 2.669, 5.945], [5.03, 5.988, 6.521], [8.942, 8.559, 9.757], [6.395, 0.395, 3.43], [10.212, 6.76, 7.596], [6.157, 6.555, 2.412], [5.648, 4.114, 0.01], [8.864, 2.771, 5.9], [6.133, 3.127, 4.585], [10.63, 9.119, 9.758], [7.259, 1.591, 2.415], [8.001, 7.13, 10.314], [4.881, 2.552, 10.635], [7.99, 3.728, 4.526], [6.432, 8.318, 8.067], [9.667, 9.814, 0.26], [2.888, 9.723, 0.377], [9.03, 0.121, 4.696], [8.184, 9.074, 8.096], [8.135, 1.075, 6.005], [9.271, 8.098, 6.834], [6.082, 1.328, 5.034], [9.492, 0.829, 0.229], [9.156, 5.356, 8.104], [7.155, 7.061, 3.681], [7.441, 5.433, 7.97], [7.499, 4.196, 10.608], [8.613, 2.752, 2.97], [0.793, 7.626, 4.27], [1.236, 8.57, 2.659], [2.684, 9.603, 3.278], [2.07, 7.404, 5.373], [8.421, 6.39, 6.712], [7.33, 10.603, 4.758], [9.69, 1.307, 3.503], [6.953, 3.225, 3.057], [8.166, 0.139, 3.171], [5.573, 7.763, 3.678]], "Si": [[10.099, 9.098, 5.267], [6.984, 8.644, 4.973], [3.207, 2.307, 9.497], [0.988, 5.754, 0.504], [2.918, 10.648, 9.303], [4.667, 9.675, 7.847], [9.932, 6.559, 9.659], [5.144, 9.56, 2.817], [0.73, 10.58, 8.381], [3.586, 5.932, 8.048], [6.38, 4.648, 1.79], [6.437, 3.663, 7.69], [8.117, 0.408, 7.928], [4.619, 4.388, 5.117], [3.108, 8.839, 6.343], [0.455, 4.458, 4.411], [8.43, 5.798, 4.742], [1.395, 3.313, 0.094], [9.858, 5.747, 2.007], [4.654, 7.24, 1.156], [6.18, 9.859, 10.676], [0.608, 0.27, 6.034], [9.063, 3.659, 1.2], [4.983, 5.91, 9.961], [9.958, 1.617, 8.973], [4.296, 1.672, 1.81], [9.853, 3.522, 7.535], [4.191, 7.142, 4.999], [1.29, 8.515, 0.493], [4.473, 0.869, 6.192], [6.146, 1.074, 9.168], [2.65, 10.672, 4.99], [2.698, 6.448, 2.175], [0.484, 1.094, 2.054], [2.261, 2.723, 2.203], [8.976, 9.234, 2.137], [7.994, 7.153, 1.616], [1.252, 3.904, 6.594], [7.501, 1.132, 0.492], [2.704, 4.529, 3.599], [1.448, 6.237, 6.922], [3.351, 2.864, 7.165]]}}, "structure_relaxed_by_dft": {"cubic_cell_side_angstrom": 10.698, "positions_angstrom": {"B": [[5.731, 1.981, 3.259], [9.858, 1.472, 5.269], [7.558, 7.985, 6.732], [8.063, 5.499, 9.631], [10.296, 6.235, 3.924], [6.467, 2.879, 9.896], [1.818, 10.14, 1.827], [9.719, 2.908, 4.284], [6.66, 6.724, 9.111], [6.543, 6.689, 7.26], [2.534, 7.874, 3.698], [10.325, 8.232, 3.326], [3.574, 10.414, 1.826], [4.636, 4.419, 7.156], [7.247, 8.527, 9.59], [10.331, 2.228, 0.275], [4.549, 9.241, 0.862], [10.011, 8.366, 8.424], [7.143, 2.657, 5.937], [5.061, 5.998, 6.525], [8.952, 8.579, 9.813], [6.384, 0.388, 3.423], [10.274, 6.789, 7.66], [6.085, 6.516, 2.43], [5.591, 4.136, 0.016], [8.864, 2.759, 5.886], [6.135, 3.116, 4.588], [10.578, 9.216, 9.79], [7.267, 1.575, 2.423], [8.008, 7.135, 10.342], [4.81, 2.582, 0.02], [8.0, 3.718, 4.511], [6.471, 8.303, 8.073], [9.524, 9.822, 0.295], [2.916, 9.744, 0.365], [8.988, 0.097, 4.674], [8.203, 9.061, 8.097], [8.155, 1.066, 5.977], [9.297, 8.08, 6.855], [6.08, 1.335, 5.022], [9.442, 0.819, 0.216], [9.168, 5.326, 8.124], [7.121, 7.017, 3.664], [7.457, 5.406, 7.995], [7.461, 4.197, 10.627], [8.625, 2.727, 2.943], [0.81, 7.613, 4.249], [1.303, 8.502, 2.646], [2.753, 9.631, 3.273], [2.107, 7.447, 5.399], [8.402, 6.373, 6.728], [7.295, 10.608, 4.776], [9.663, 1.29, 3.481], [6.968, 3.205, 3.058], [8.139, 0.13, 3.162], [5.548, 7.772, 3.675]], "Si": [[10.132, 9.105, 5.291], [6.934, 8.638, 5.023], [3.185, 2.293, 9.512], [0.907, 5.69, 0.472], [2.939, 10.628, 9.278], [4.743, 9.728, 7.87], [9.905, 6.474, 9.67], [5.115, 9.571, 2.815], [0.78, 10.545, 8.342], [3.606, 5.932, 8.048], [6.366, 4.606, 1.797], [6.458, 3.649, 7.664], [8.197, 0.37, 7.875], [4.651, 4.424, 5.098], [3.058, 8.975, 6.399], [0.469, 4.438, 4.42], [8.454, 5.793, 4.763], [1.384, 3.273, 0.087], [9.834, 5.699, 2.042], [4.626, 7.229, 1.142], [6.116, 9.893, 10.527], [0.641, 0.305, 6.014], [9.033, 3.644, 1.201], [4.995, 5.926, 9.933], [9.987, 1.578, 8.938], [4.283, 1.685, 1.827], [9.853, 3.513, 7.525], [4.209, 7.208, 5.093], [1.279, 8.582, 0.51], [4.48, 0.923, 6.216], [6.249, 1.095, 8.987], [2.661, 0.086, 4.949], [2.644, 6.412, 2.089], [0.478, 1.06, 2.055], [2.241, 2.707, 2.228], [8.936, 9.211, 2.166], [7.975, 7.101, 1.639], [1.245, 3.935, 6.605], [7.414, 1.198, 0.432], [2.695, 4.526, 3.585], [1.473, 6.277, 6.945], [3.345, 2.918, 7.209]]}}, "run_times": ["melt and quenches on learned NEPs in LAMMPS, and an anneal on PET-MAD-S 1.6, 6 runs (98 to 102 atoms): 4,751 to 5,725 s each on 4 vCPUs (AMD EPYC).", "r²SCAN+rVV10 relaxation in VASP, 6 runs (98 to 102 atoms): 292 to 732 s each on 16 vCPUs (AMD EPYC, Intel Xeon).", "r²SCAN response to a field in VASP, with no result, 3 runs: 25 to 36 s each on 16 vCPUs (AMD EPYC, Intel Xeon).", "r²SCAN+rVV10 elastic constants in VASP, 6 runs (98 to 102 atoms): 458 to 755 s each on 16 vCPUs (AMD EPYC, Intel Xeon).", "HSE06 levels in VASP, 4 runs (98 to 102 atoms): 42 to 210 s each on 16 vCPUs (AMD EPYC, Intel Xeon).", "r²SCAN optical spectrum in VASP, 4 runs (98 to 102 atoms): 178 to 217 s each on 16 vCPUs (AMD EPYC, Intel Xeon).", "r²SCAN response to a field in VASP (102 atoms): 1,273 s on 16 vCPUs (AMD EPYC).", "r²SCAN+rVV10 force constants in VASP (102 atoms): 732 s on 16 vCPUs (AMD EPYC)."]}